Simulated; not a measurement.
{"formula": "Nb2CAs", "space_group": "P6_3/mmc", "property": "pair of antisites", "of": {"defect": "As and Nb on each other's sites", "charge": 0}, "method": {"name": "r²SCAN supercell, relaxed in a fixed cell", "program": "dft", "known_error": "It wasn't checked against measurement; in our tests larger cells changed it by up to 0.52 eV, and may change it by more where the two atoms aren't neighbours or leave their sites."}, "notes": ["Two nearby atoms of unlike elements, from among As and Nb, were exchanged in a supercell of 72 atoms that repeats every 10.0 Å, and all atoms were relaxed in the fixed cell."], "structure": {"cell": {"a": 3.344, "c": 11.877}, "sites": [["Nb", "4f", "1/3", "2/3", 0.5944], ["C", "2a", 0, 0, 0], ["As", "2c", "1/3", "2/3", 0.25]], "relaxed_in": "r²SCAN", "starting_structure": "a calculated one from the Materials Project"}, "values": {"energy_to_exchange_two_nearby_atoms_eV": 8.01}, "ground_state": {"method": "r²SCAN", "program": "dft", "energy_above_hull_meV_per_atom": 0, "magnetic_order": "none"}, "notes_on_the_results": {"notes": ["The pair is As–Nb (2.67 Å), whose exchange takes 8.01 eV.", "The mean distance to the atoms that were nearest to each site goes from 2.67 to 2.90 Å with Nb on As's site (5 Nb and 1 As, which end at 2.47 to 3.44 Å) and from 2.23 to 2.47 Å with As on Nb's site (3 C, which end at 1.93 to 2.76 Å). Those atoms are each site's nearest before the swap, and needn't be so afterwards. The distances that shorten by 0.4 Å or more, to under 3.6 Å, are 1 As–Nb from 3.34 to 2.52 Å, 2 As–Nb from 3.34 to 2.70 Å, 1 As–Nb from 3.34 to 2.78 Å, 1 Nb–Nb from 4.28 to 3.38 Å, 1 Nb–Nb from 4.28 to 3.54 Å, 1 C–Nb from 3.54 to 3.04 Å and 1 more, which may include new bonds. In all, 1 As and 1 Nb move by 0.8 to 1.0 Å.", "A learned potential (PET-OMat) gave DFT its first guess. It also pushed the atoms around this pair to look for other minima, and the lowest that it reached in that way led DFT to the form that counts. Also relaxed: the same pair from its first guess, 0.54 eV higher. That comparison is only on the relaxation's coarser k-points."]}, "run_times": {"this_property": ["The learned potential PET-OMat, relaxations of a supercell with an antisite pair (72 atoms, 1 defect position): 36 s on 16 vCPUs (AMD EPYC).", "r²SCAN relaxation in a fixed cell, 3 runs (72 atoms, 3×3×3 k-mesh): from 85 s (5 steps) to 2.7 min (9 steps) on 16 vCPUs (AMD EPYC), summing to 5.7 min.", "r²SCAN single point, 5 runs (72 atoms): from 1.9 min (3×3×3 k-mesh, spin-polarised) to 5.3 min (180 k-points) on 16 vCPUs (AMD EPYC), summing to 14 min.", "r²SCAN single point, 2 runs (8 atoms): 6 s (243 k-points) and 14 s (1,620 k-points) on 4 vCPUs (AMD EPYC).", "Together these used 5.4 vCPU-hours.", "Its runs, timed or not, include those on the perfect crystal."]}}